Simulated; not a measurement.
{"formula": "V3WMn2", "space_group": "P4/mmm", "property": "Bader charges", "method": {"name": "r²SCAN, with Bader's analysis of the density", "program": "our DFT code", "known_error": "In our tests on over 100 crystals, our DFT code's and VASP's mean charges of an element differed by 0.01 e in the median, and by about 0.3 e at most, in perchlorates, where our DFT code's match a calculation with all the electrons."}, "notes": ["Sites are numbered by element in the order of the structure's list, and are given only where an element's atoms differ by 0.05 e or more.", "A Bader charge is not an oxidation state: in a salt it's usually smaller, and in an alloy it also counts how the atoms share the space.", "Our own script averages the atoms' charges, and gives any maximum of the density on a bond between two like atoms of a non-metal or metalloid to those atoms.", "Electrons between the atoms, as in an electride, count as an atom's unless the density has a maximum there.", "The values leave out spin–orbit coupling.", "The remaining notes are on the crystal's structure and ground state.", "r²SCAN can give a metal moments that are too large, or that the real one lacks, and can choose the wrong order.", "r²SCAN's large moments on V made several metals' volumes over 5% too large in our tests."], "values": {"mean_charges_e": {"V": 0.64, "W": -0.88, "Mn": -0.52}, "charges_of_unlike_sites_e": {"V1": 0.57, "V2": 0.67}, "mean_basin_volumes_Å3": {"V": 11.2, "W": 19.0, "Mn": 14.9}}, "structure": {"cell": {"a": 3.019, "c": 9.024}, "sites": [["V", "1a", 0, 0, 0], ["V", "2g", 0, 0, 0.3296], ["W", "1d", 0.5, 0.5, 0.5], ["Mn", "2h", 0.5, 0.5, 0.1615]], "relaxed_in": "r²SCAN", "starting_structure": "a calculated one from the Alexandria database"}, "ground_state": {"method": "r²SCAN", "program": "our DFT code", "energy_above_hull_meV_per_atom": 30, "magnetic_order": "antiferromagnetic"}, "run_times": {"this_property": ["Our DFT code, r²SCAN single point with Bader charges (12 atoms, 512 k-points, spin-polarised): 36 s on 16 vCPUs (AMD EPYC)."]}}